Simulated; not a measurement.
{"formula": "C15H10ClFO2S", "space_group": "P-1", "property": "electric field gradients and quadrupole couplings", "method": {"name": "r²SCAN+rVV10", "program": "dft", "known_error": "In our tests on 74 crystals, 83 quadrupole couplings of various elements lay typically 10% from the measured ones, and within 25% four times in five, though small ones can be far off."}, "notes": ["The gradients are for atoms at rest. Vzz is the tensor's principal value of largest size. A coupling is the size of eQVzz/h, for the isotope's tabulated quadrupole moment Q (Stone, IAEA, INDC(NDS)-0833, 2021). A site's number counts its element's sites in the structure's order.", "Our tests had no ²H. Where water or a CH₃, NH₃ or NH₄ group turns, a measured coupling is an average, and can be far smaller.", "The remaining notes are on the crystal's structure and ground state.", "In a crystal of molecules, the gap in r²SCAN+rVV10 was typically 35 to 45% narrower than by G₀W₀ in our tests."], "caution": "Some of these results are doubtful; see the notes after them.", "values": {"sites": {"C1": {"Vzz_1e21_V_per_m2": 2.65, "asymmetry": 0.24}, "C2": {"Vzz_1e21_V_per_m2": 2.69, "asymmetry": 0.16}, "C3": {"Vzz_1e21_V_per_m2": 2.05, "asymmetry": 0.22}, "C4": {"Vzz_1e21_V_per_m2": -3.6, "asymmetry": 0.55}, "C5": {"Vzz_1e21_V_per_m2": 1.03, "asymmetry": 0.53}, "C6": {"Vzz_1e21_V_per_m2": 1.96, "asymmetry": 0.78}, "C7": {"Vzz_1e21_V_per_m2": -3.29, "asymmetry": 0.63}, "C8": {"Vzz_1e21_V_per_m2": 1.92, "asymmetry": 0.34}, "C9": {"Vzz_1e21_V_per_m2": 1.87, "asymmetry": 0.61}, "C10": {"Vzz_1e21_V_per_m2": 2.57, "asymmetry": 0.26}, "C11": {"Vzz_1e21_V_per_m2": 4.25, "asymmetry": 0.99}, "C12": {"Vzz_1e21_V_per_m2": -3.33, "asymmetry": 0.82}, "C13": {"Vzz_1e21_V_per_m2": 3.13, "asymmetry": 0.2}, "C14": {"Vzz_1e21_V_per_m2": 2.08, "asymmetry": 0.19}, "C15": {"Vzz_1e21_V_per_m2": 2.29, "asymmetry": 0.19}, "H1": {"Vzz_1e21_V_per_m2": 2.85, "asymmetry": 0.06, "isotope": "2H", "quadrupole_coupling_size_MHz": 0.197, "highest_NQR_line_MHz": 0.151}, "H2": {"Vzz_1e21_V_per_m2": 2.91, "asymmetry": 0.08, "isotope": "2H", "quadrupole_coupling_size_MHz": 0.201, "highest_NQR_line_MHz": 0.155}, "H3": {"Vzz_1e21_V_per_m2": 2.78, "asymmetry": 0.03, "isotope": "2H", "quadrupole_coupling_size_MHz": 0.192, "highest_NQR_line_MHz": 0.146}, "H4": {"Vzz_1e21_V_per_m2": 2.77, "asymmetry": 0.04, "isotope": "2H", "quadrupole_coupling_size_MHz": 0.192, "highest_NQR_line_MHz": 0.146}, "H5": {"Vzz_1e21_V_per_m2": 2.78, "asymmetry": 0.04, "isotope": "2H", "quadrupole_coupling_size_MHz": 0.192, "highest_NQR_line_MHz": 0.146}, "H6": {"Vzz_1e21_V_per_m2": 2.86, "asymmetry": 0.07, "isotope": "2H", "quadrupole_coupling_size_MHz": 0.198, "highest_NQR_line_MHz": 0.152}, "H7": {"Vzz_1e21_V_per_m2": 2.87, "asymmetry": 0.06, "isotope": "2H", "quadrupole_coupling_size_MHz": 0.198, "highest_NQR_line_MHz": 0.152}, "H8": {"Vzz_1e21_V_per_m2": 2.78, "asymmetry": 0.06, "isotope": "2H", "quadrupole_coupling_size_MHz": 0.192, "highest_NQR_line_MHz": 0.147}, "H9": {"Vzz_1e21_V_per_m2": 2.88, "asymmetry": 0.08, "isotope": "2H", "quadrupole_coupling_size_MHz": 0.199, "highest_NQR_line_MHz": 0.153}, "H10": {"Vzz_1e21_V_per_m2": 2.85, "asymmetry": 0.07, "isotope": "2H", "quadrupole_coupling_size_MHz": 0.197, "highest_NQR_line_MHz": 0.151}, "O1": {"Vzz_1e21_V_per_m2": 16.4, "asymmetry": 0.28, "isotope": "17O", "quadrupole_coupling_size_MHz": 10.2, "highest_NQR_line_MHz": 3.0}, "O2": {"Vzz_1e21_V_per_m2": 14.5, "asymmetry": 0.34, "isotope": "17O", "quadrupole_coupling_size_MHz": 8.97, "highest_NQR_line_MHz": 2.63}, "S": {"Vzz_1e21_V_per_m2": -19.5, "asymmetry": 0.2, "isotope": "33S", "quadrupole_coupling_size_MHz": 32.7, "highest_NQR_line_MHz": 16.5}, "Cl": {"Vzz_1e21_V_per_m2": 34.6, "asymmetry": 0.15, "Vzz_axis": "towards a neighbouring C", "isotope": "35Cl", "quadrupole_coupling_size_MHz": 68.4, "highest_NQR_line_MHz": 34.3}, "F": {"Vzz_1e21_V_per_m2": 27.4, "asymmetry": 0.15}}}, "structure": {"cell": {"a": 7.299, "b": 8.768, "c": 11.58, "alpha": 73.27, "beta": 68.07, "gamma": 67.44}, "sites": [["C", "2i", 0.1052, 0.3129, 0.2036], ["C", "2i", 0.116, 0.2506, 0.326], ["C", "2i", 0.127, 0.6677, 0.3168], ["C", "2i", 0.2007, 0.205, 0.1161], ["C", "2i", 0.2102, 0.0873, 0.5891], ["C", "2i", 0.2297, 0.0842, 0.3604], ["C", "2i", 0.2479, 0.0178, 0.4866], ["C", "2i", 0.2493, 0.9355, 0.8138], ["C", "2i", 0.256, 0.9507, 0.6889], ["C", "2i", 0.3091, 0.0378, 0.1486], ["C", "2i", 0.315, 0.7744, 0.8764], ["C", "2i", 0.3232, 0.8056, 0.637], ["C", "2i", 0.3277, 0.979, 0.2692], ["C", "2i", 0.3826, 0.6302, 0.8246], ["C", "2i", 0.3858, 0.6447, 0.7012], ["H", "2i", 0.0173, 0.442, 0.1783], ["H", "2i", 0.0304, 0.3325, 0.3959], ["H", "2i", 0.1365, 0.7566, 0.2285], ["H", "2i", 0.194, 0.5392, 0.2992], ["H", "2i", 0.2038, 0.6876, 0.3734], ["H", "2i", 0.2006, 0.0425, 0.8591], ["H", "2i", 0.3805, 0.9548, 0.0797], ["H", "2i", 0.424, 0.8522, 0.2925], ["H", "2i", 0.4285, 0.5089, 0.8821], ["H", "2i", 0.4283, 0.5357, 0.6591], ["O", "2i", 0.2429, 0.3185, 0.6793], ["O", "2i", 0.3147, 0.8464, 0.5156], ["S", "2i", 0.1423, 0.3027, 0.5938], ["Cl", "2i", 0.1858, 0.2778, 0.9628], ["F", "2i", 0.3143, 0.7538, 0.9973]], "relaxed_in": "r²SCAN+rVV10", "starting_structure": "a measured one from the Crystallography Open Database"}, "ground_state": {"method": "r²SCAN+rVV10", "program": "dft", "energy_above_hull_meV_per_atom": 272, "magnetic_order": "none"}, "notes_on_the_results": {"notes": ["By Löwdin's projections, Cl's p orbital along the axis of Vzz holds 1.27 electrons, and the two across it 1.93 each on average. These counts move charge from anions to cations, so they compare only between sites with like neighbours, and to about 0.03 electron. In our tests such counts followed large changes of a gradient, but not always those of about 10%.", "Where the asymmetry is near 1, Vzz's sign and axis say little."]}, "run_times": {"this_property": ["r²SCAN+rVV10 single point with electric field gradients (60 atoms, 60 k-points): 42 s on 16 vCPUs (Intel Xeon).", "r²SCAN+rVV10 single point (60 atoms, 60 k-points): 21 s on 16 vCPUs (AMD EPYC).", "Together these used 17 vCPU-minutes."]}}